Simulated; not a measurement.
{"series": "A free film of a compound in the phase non-polar orthorhombic (Pbcn) with (010) faces, 4 layers of cations thick, at its crystal's own lattice, bare", "what_changes": "the compound", "about": "These values are gathered from the members' own records, and the series may have further members that aren't given here. A pair of members is compared in the methods that have both. The methods disagree on it if two put it in opposite orders, each by more than any stated margin, and it's otherwise too close to tell if one is within that margin. Signs are counted likewise. A percentage is null where the mean size is within the margin. Agreement between methods doesn't show that they're right.", "quantities": [{"quantity": "the mean surface energy of its two faces, in J/m²", "methods_and_checks": ["Single points, in VASP unless another code is named, on r²SCAN+rVV10 structures that the learned potential PET-MAD searched, at 0 K with static nuclei. One-shot HSE06 is HSE06's energy and levels on r²SCAN+rVV10's orbitals, without self-consistency. r²SCAN+rVV10's bare surface energies, as means over Wulff shapes, against 17 measured on oxides, nearly all by calorimetry on powders: 28% off on average (our mark is 25%), and 7 are too large in size; the changes between them are 79% off (mark 50%), and 37 of 49 go the right way. This missed our marks. The measurements disagree too: monoclinic ZrO2 has 3.45 J/m² by its heat of solution (Radha et al., 2009), and 1.93 by that of adsorbing water (Drazin and Castro, 2015). r²SCAN+rVV10's shifts of the outer atoms, against 18 from diffraction on TiO2, Al2O3, MgO and ZnO: 64% off on average (our mark is 40%), and 12 are too large in size; 16 of 18 have the right sign. This missed our marks. A search with twice the effort, from another seed, found a lower form, by over 0.02 J/m², in 0 of 40 bare films that keep their phase. The largest gain was 0.00 J/m², or 0% of their mean surface energy. The records give the forms so found, but a film with no such start may have missed as much."], "members": [{"member": "HfO2", "r²SCAN+rVV10": 1.739, "r²SCAN": 1.53, "PBEsol": 1.417, "LDA": 1.619, "one-shot HSE06": 1.414, "HSE06": 1.411}, {"member": "Hf0.5Zr0.5O2", "r²SCAN+rVV10": 1.59, "r²SCAN": 1.387, "PBEsol": 1.294, "LDA": 1.503, "one-shot HSE06": 1.298, "HSE06": 1.297}], "agreement": {"margin": 0.02, "all methods": {"on_each_member's_sign": {"agree": 2, "disagree": 0}, "on_each_pair's_order": {"agree": 1, "disagree": 0}}, "r²SCAN against r²SCAN+rVV10": {"on_each_member's_sign": {"agree": 2, "disagree": 0}, "on_each_pair's_order": {"agree": 1, "disagree": 0}, "mean_difference": -0.206, "mean_absolute_difference_as_percent_of_the_mean_size": 12.4, "mean_absolute_difference_in_changes_between_members_as_percent_of_their_mean_size": 4.0}, "PBEsol against r²SCAN+rVV10": {"on_each_member's_sign": {"agree": 2, "disagree": 0}, "on_each_pair's_order": {"agree": 1, "disagree": 0}, "mean_difference": -0.309, "mean_absolute_difference_as_percent_of_the_mean_size": 18.6, "mean_absolute_difference_in_changes_between_members_as_percent_of_their_mean_size": 17.4}, "LDA against r²SCAN+rVV10": {"on_each_member's_sign": {"agree": 2, "disagree": 0}, "on_each_pair's_order": {"agree": 1, "disagree": 0}, "mean_difference": -0.104, "mean_absolute_difference_as_percent_of_the_mean_size": 6.2, "mean_absolute_difference_in_changes_between_members_as_percent_of_their_mean_size": 22.1}, "one-shot HSE06 against r²SCAN+rVV10": {"on_each_member's_sign": {"agree": 2, "disagree": 0}, "on_each_pair's_order": {"agree": 1, "disagree": 0}, "mean_difference": -0.309, "mean_absolute_difference_as_percent_of_the_mean_size": 18.5, "mean_absolute_difference_in_changes_between_members_as_percent_of_their_mean_size": 22.1}, "HSE06 against r²SCAN+rVV10": {"on_each_member's_sign": {"agree": 2, "disagree": 0}, "on_each_pair's_order": {"agree": 1, "disagree": 0}, "mean_difference": -0.311, "mean_absolute_difference_as_percent_of_the_mean_size": 18.7, "mean_absolute_difference_in_changes_between_members_as_percent_of_their_mean_size": 23.5}}}, {"quantity": "the film's energy over the compound's usual crystal, in meV per cation", "methods_and_checks": ["Single points, in VASP unless another code is named, on r²SCAN+rVV10 structures that the learned potential PET-MAD searched, at 0 K with static nuclei. One-shot HSE06 is HSE06's energy and levels on r²SCAN+rVV10's orbitals, without self-consistency. r²SCAN+rVV10's bare surface energies, as means over Wulff shapes, against 17 measured on oxides, nearly all by calorimetry on powders: 28% off on average (our mark is 25%), and 7 are too large in size; the changes between them are 79% off (mark 50%), and 37 of 49 go the right way. This missed our marks. The measurements disagree too: monoclinic ZrO2 has 3.45 J/m² by its heat of solution (Radha et al., 2009), and 1.93 by that of adsorbing water (Drazin and Castro, 2015). r²SCAN+rVV10's shifts of the outer atoms, against 18 from diffraction on TiO2, Al2O3, MgO and ZnO: 64% off on average (our mark is 40%), and 12 are too large in size; 16 of 18 have the right sign. This missed our marks. A search with twice the effort, from another seed, found a lower form, by over 0.02 J/m², in 0 of 40 bare films that keep their phase. The largest gain was 0.00 J/m², or 0% of their mean surface energy. The records give the forms so found, but a film with no such start may have missed as much."], "members": [{"member": "HfO2", "r²SCAN+rVV10": 812.4, "r²SCAN": 701.6, "PBEsol": 697.0, "LDA": 829.1, "one-shot HSE06": 628.1, "HSE06": 626.8}, {"member": "Hf0.5Zr0.5O2", "r²SCAN+rVV10": 771.3, "r²SCAN": 665.5, "PBEsol": 666.6, "LDA": 798.9, "one-shot HSE06": 604.3, "HSE06": 605.8}], "agreement": {"margin": 3.0, "all methods": {"on_each_member's_sign": {"agree": 2, "disagree": 0}, "on_each_pair's_order": {"agree": 1, "disagree": 0}}, "r²SCAN against r²SCAN+rVV10": {"on_each_member's_sign": {"agree": 2, "disagree": 0}, "on_each_pair's_order": {"agree": 1, "disagree": 0}, "mean_difference": -108.0, "mean_absolute_difference_as_percent_of_the_mean_size": 13.7, "mean_absolute_difference_in_changes_between_members_as_percent_of_their_mean_size": 12.2}, "PBEsol against r²SCAN+rVV10": {"on_each_member's_sign": {"agree": 2, "disagree": 0}, "on_each_pair's_order": {"agree": 1, "disagree": 0}, "mean_difference": -110.0, "mean_absolute_difference_as_percent_of_the_mean_size": 13.9, "mean_absolute_difference_in_changes_between_members_as_percent_of_their_mean_size": 26.0}, "LDA against r²SCAN+rVV10": {"on_each_member's_sign": {"agree": 2, "disagree": 0}, "on_each_pair's_order": {"agree": 1, "disagree": 0}, "mean_difference": 22.2, "mean_absolute_difference_as_percent_of_the_mean_size": 2.8, "mean_absolute_difference_in_changes_between_members_as_percent_of_their_mean_size": 26.5}, "one-shot HSE06 against r²SCAN+rVV10": {"on_each_member's_sign": {"agree": 2, "disagree": 0}, "on_each_pair's_order": {"agree": 1, "disagree": 0}, "mean_difference": -176.0, "mean_absolute_difference_as_percent_of_the_mean_size": 22.2, "mean_absolute_difference_in_changes_between_members_as_percent_of_their_mean_size": 42.1}, "HSE06 against r²SCAN+rVV10": {"on_each_member's_sign": {"agree": 2, "disagree": 0}, "on_each_pair's_order": {"agree": 1, "disagree": 0}, "mean_difference": -176.0, "mean_absolute_difference_as_percent_of_the_mean_size": 22.2, "mean_absolute_difference_in_changes_between_members_as_percent_of_their_mean_size": 48.9}}}, {"quantity": "the film's gap, in eV", "methods_and_checks": ["Single points, in VASP unless another code is named, on r²SCAN+rVV10 structures that the learned potential PET-MAD searched, at 0 K with static nuclei. One-shot HSE06 is HSE06's energy and levels on r²SCAN+rVV10's orbitals, without self-consistency. The crystals' ionisation energies in HSE06, one-shot or self-consistent, against 9 from photoemission on oxides and GaN: 7% off on average (our mark is 10%), and 3 are too large in size; the changes between them are 71% off (mark 50%), and 24 of 27 go the right way. This missed our marks. A search with twice the effort, from another seed, found a lower form, by over 0.02 J/m², in 0 of 40 bare films that keep their phase. The largest gain was 0.00 J/m², or 0% of their mean surface energy. The records give the forms so found, but a film with no such start may have missed as much. One-shot gaps are wider than self-consistent ones by 10% in TiO2, 32% in CeO2, and within 5% of them in our other compounds that had both."], "members": [{"member": "HfO2", "r²SCAN+rVV10": 4.61, "one-shot HSE06": 5.86, "HSE06": 5.75}, {"member": "Hf0.5Zr0.5O2", "r²SCAN+rVV10": 4.29, "one-shot HSE06": 5.52, "HSE06": 5.41}], "agreement": {"margin": 0.05, "all methods": {"on_each_member's_sign": {"agree": 2, "disagree": 0}, "on_each_pair's_order": {"agree": 1, "disagree": 0}}, "one-shot HSE06 against r²SCAN+rVV10": {"on_each_member's_sign": {"agree": 2, "disagree": 0}, "on_each_pair's_order": {"agree": 1, "disagree": 0}, "mean_difference": 1.24, "mean_absolute_difference_as_percent_of_the_mean_size": 27.9, "mean_absolute_difference_in_changes_between_members_as_percent_of_their_mean_size": 6.3}, "HSE06 against r²SCAN+rVV10": {"on_each_member's_sign": {"agree": 2, "disagree": 0}, "on_each_pair's_order": {"agree": 1, "disagree": 0}, "mean_difference": 1.13, "mean_absolute_difference_as_percent_of_the_mean_size": 25.4, "mean_absolute_difference_in_changes_between_members_as_percent_of_their_mean_size": 6.2}}}, {"quantity": "the crystal's ionisation energy through the film's faces, as their mean, in eV", "methods_and_checks": ["Single points, in VASP unless another code is named, on r²SCAN+rVV10 structures that the learned potential PET-MAD searched, at 0 K with static nuclei. One-shot HSE06 is HSE06's energy and levels on r²SCAN+rVV10's orbitals, without self-consistency. The crystals' ionisation energies in HSE06, one-shot or self-consistent, against 9 from photoemission on oxides and GaN: 7% off on average (our mark is 10%), and 3 are too large in size; the changes between them are 71% off (mark 50%), and 24 of 27 go the right way. This missed our marks. A search with twice the effort, from another seed, found a lower form, by over 0.02 J/m², in 0 of 40 bare films that keep their phase. The largest gain was 0.00 J/m², or 0% of their mean surface energy. The records give the forms so found, but a film with no such start may have missed as much. One-shot gaps are wider than self-consistent ones by 10% in TiO2, 32% in CeO2, and within 5% of them in our other compounds that had both."], "members": [{"member": "HfO2", "r²SCAN+rVV10": 7.89, "one-shot HSE06": 8.63, "HSE06": 8.61}, {"member": "Hf0.5Zr0.5O2", "r²SCAN+rVV10": 7.89, "one-shot HSE06": 8.65, "HSE06": 8.64}], "agreement": {"margin": 0.05, "all methods": {"on_each_member's_sign": {"agree": 2, "disagree": 0}, "on_each_pair's_order": {"agree": 0, "disagree": 0, "too_close_to_tell": 1}}, "one-shot HSE06 against r²SCAN+rVV10": {"on_each_member's_sign": {"agree": 2, "disagree": 0}, "on_each_pair's_order": {"agree": 0, "disagree": 0, "too_close_to_tell": 1}, "mean_difference": 0.75, "mean_absolute_difference_as_percent_of_the_mean_size": 9.5, "mean_absolute_difference_in_changes_between_members_as_percent_of_their_mean_size": null}, "HSE06 against r²SCAN+rVV10": {"on_each_member's_sign": {"agree": 2, "disagree": 0}, "on_each_pair's_order": {"agree": 0, "disagree": 0, "too_close_to_tell": 1}, "mean_difference": 0.735, "mean_absolute_difference_as_percent_of_the_mean_size": 9.3, "mean_absolute_difference_in_changes_between_members_as_percent_of_their_mean_size": null}}}, {"quantity": "the mean surface stress, in N/m", "methods_and_checks": ["Single points, in VASP unless another code is named, on r²SCAN+rVV10 structures that the learned potential PET-MAD searched, at 0 K with static nuclei. One-shot HSE06 is HSE06's energy and levels on r²SCAN+rVV10's orbitals, without self-consistency. It hasn't been checked against measurements. A search with twice the effort, from another seed, found a lower form, by over 0.02 J/m², in 0 of 40 bare films that keep their phase. The largest gain was 0.00 J/m², or 0% of their mean surface energy. The records give the forms so found, but a film with no such start may have missed as much."], "members": [{"member": "HfO2", "r²SCAN+rVV10": 2.21}, {"member": "Hf0.5Zr0.5O2", "r²SCAN+rVV10": 2.22}]}]}